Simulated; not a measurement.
{"formula": "SrCO3", "space_group": "Pnma", "property": "the elastic constants, and the bulk, shear and Young's moduli", "method": {"name": "small strains, starting from the crystal as relaxed in revPBE", "program": "our DFT code", "run_in": "revPBE", "as_run": ["Our DFT code strained the relaxed crystal, in revPBE."], "by_quantity": ["bulk modulus: revPBE, Hill's mean"], "in_general": "The cell is strained slightly along each independent direction, its atoms are relaxed, and the elastic constants are read from the stresses, in the ground state's own method and magnetic order. The moduli are Hill's means for a dense polycrystal at 0 K. They say how a perfect crystal gives at first, and nothing of when it yields or breaks. Our DFT code, VASP or ABINIT gives the forces and stresses, and our own scripts fit the constants to them. Outside our DFT code they also relax the atoms, and they correct VASP's stress for its cutoff."}, "notes": ["Our DFT code strained the relaxed crystal, in revPBE."], "values": {"bulk_modulus_in_GPa": 50, "shear_modulus_in_GPa": 26, "Young's_modulus_in_GPa": 66}, "structure": {"cell": {"a": 6.295, "b": 5.208, "c": 8.557}, "sites": [["Sr", "4c", 0.2441, 0.25, 0.0838], ["C", "4c", 0.0803, 0.25, 0.7414], ["O", "4c", 0.0881, 0.25, 0.5898], ["O", "8d", 0.0819, 0.0337, 0.8179]], "relaxed_in": "revPBE", "starting_structure": "a measured one from the Crystallography Open Database"}, "notes_on_the_results": {"notes": ["Elastic constants in GPa (atoms relaxed under strains of about 1%, x along a and y in the plane of a and b): C₁₁ = 65.6, C₁₂ = 23.9, C₁₃ = 31.7, C₂₂ = 120, C₂₃ = 42.1, C₃₃ = 86.3, C₄₄ = 28.8, C₅₅ = 27.3, C₆₆ = 19.2.", "A polycrystal, by Hill's mean: bulk modulus 50.1 GPa, shear modulus 25.9 GPa, Young's modulus 66.3 GPa, Poisson's ratio 0.28."]}, "run_times": {"this_calculation": ["Our DFT code, revPBE relaxation in a fixed cell for the elastic constants, 7 runs (20 atoms, 72 k-points): from 13 s (7 steps) to 66 s (8 steps) on 16 vCPUs, summing to 3.5 min."]}}